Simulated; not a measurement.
{"film": "amorphous In–Ga–Zn oxide (In:Ga:Zn = 2:1:1)", "defect": "an oxygen vacancy", "method": "Plane-wave PAW DFT in VASP 6.6.1, with the potentials In_d, Ga_d_GW, Zn, O and H, at 450 eV, in a periodic amorphous cell of about 72 metal atoms, made self-consistent at the one k-point (¼, ¼, ¼). Each run begins with a rough one in PBEsol, which in a charged cell gives a BRMIX warning, as it starts from neutral atoms. Every run is a single point at a structure that r²SCAN relaxed in our DFT code, in a cell that a learned potential had quenched. A defect's structure is a minimum from a search about one site. It needn't be the lowest there, nor its charge the stable one. The cell has one defect for about 100 O, and a uniform background cancels any charge. Its O are matched to the perfect film's by the least movement, which also names any vacant site, and a distance from the defect is from the nearest of that site and its H. The O K edge is the absorption of X-rays by one O's 1s electron, in the dipole approximation, as the mean of three polarisations. The cell is made self-consistent, without spin, with a whole 1s electron or half of one taken from that O and from the cell, in the meta-GGA r²SCAN or LAK. With that density held, the empty levels are found at four special k-points. A line's energy is its level, plus the cost in total energy of the whole hole in the same functional, plus one constant for each method, which puts crystalline ZnO's highest peak at 537.6 eV, the median of seven published spectra, which span 1.1 eV. Lines are Gaussians, 1 eV wide at half height, and there are no vibrations or excitations of a second electron. Everything is for 528 to 548 eV. The edge is where the cross-section first reaches 0.25 Mb, the mean energy is weighted by it, and a peak is a maximum that stands out by 3% of the highest. An initial-state shift is the depth of r²SCAN's 1s level with no hole, less the mean in the perfect cell. For that, the levels of the half of the atoms that lie furthest from the defect are aligned with the perfect cell's. The O is the hydroxyl's, or at a vacancy the one within 4 Å whose level the vacancy changes most, up or down. It's compared with the O at the same site of the perfect film. A film's spectrum would be the mean over all its O. In, Ga and Zn count as bonded to O within 2.65, 2.35 and 2.5 Å, and to H within 2.45, 2.2 and 2.25, and H to O within 1.3.", "film's_making": "The film is modelled by 8 cubic, periodic and stoichiometric cells of 171 atoms, with no surface and no hydrogen of their own. A learned potential cooled each from a melt, at 10 K/ps from 1,900 to 700 K, at no pressure. r²SCAN relaxed the cells to zero pressure, though a cube keeps a shear stress of about 1 GPa, and aged them: it put a vacancy (neutral, and +2) or a proton at each O, or a hydride beside each metal atom, relaxed, undid that and relaxed again, and kept any form that was over 0.04 eV lower with no O–O or metal–metal bond. A wider search can still find lower ones. A sputtered or ALD film isn't made so, and its structure may differ.", "known_errors": "At three sites in r²SCAN with a whole hole, a 3×3×3 mesh in place of the four k-points changed the cross-section by 1% on average, and moved the edge and peaks by at most 0.1 eV, though a faint peak can come or go. No larger cell was tried, and no second code has repeated a spectrum.", "lab_check": "Six measured peaks of crystalline β-Ga₂O₃, In₂O₃ and Mg(OH)₂ were compared with our nearest ones. On the scale that we had fixed beforehand, from the highest peaks of ZnO and MgO, r²SCAN's with a whole hole were 1.0 eV off on average, or 30% of the peaks' spacing, which misses our bar of 15%. That matched different peaks of MgO, so after seeing the spectra we set the scale here on ZnO alone. On it the miss is 0.5 eV (15%) with a whole hole in either functional, which is no fresh test. Half a hole does as well on the oxides, but gives no separate first peak in the hydroxide. The heights weren't checked, and we found no measured spectrum of a film like these or of a defect.", "series": "O K edges: oxygen vacancies in amorphous In–Ga–Zn oxide (In:Ga:Zn = 2:1:1)", "cell": {"name": "cell 2, site 107", "atoms_with_no_defect": "In36 Ga18 Zn18 O99", "side_Å": 13.01, "film's_density_g/cm³": 6.1}, "charge": "0", "metals_about_the_vacant_site_in_the_perfect_film": "In3Zn", "atoms_within_4_Å_of_the_defect_or_described_below,_by_their_numbers_in_this_cell,_xyz_in_Å": "the vacant site: 0.00 0.00 0.00; Zn 57: 0.70 -0.71 -1.49; In 31: -0.19 -1.66 0.83; In 6: -2.03 0.68 0.02; In 5: 1.67 0.82 1.15; O 118: -1.91 -0.67 1.83; O 92: 0.86 -0.74 2.50; O 167: 1.51 2.29 -0.32; O 98: 0.00 1.96 1.96; O 125: 2.62 -0.20 -1.28; O 148: -1.93 0.32 -2.17; O 100: 0.69 -2.66 -1.51; O 106: 0.69 0.09 -3.24; O 82: -1.87 2.77 -0.31; O 91: -1.49 -3.23 0.43; O 155: 1.40 -3.05 1.31; In 10: 0.10 3.56 0.61; O 136: -3.60 -0.75 -0.42; Ga 53: -0.83 1.09 -3.44; O 90: 3.45 -0.87 1.27; Ga 44: 2.42 -1.88 2.47", "about_this_form": ["In r²SCAN this form's highest filled level lies 0.3 to 0.7 eV under the conduction edge. ", "The film doesn't go back once this defect is undone, so its changes include a lasting rearrangement."], "O": "atom 125", "is": "the most changed O within 4 Å", "neighbours_(and_how_many_O_each_metal_has)": "Zn at 2.00 Å (3 O), In at 2.06 Å (5 O), In at 2.11 Å (5 O)", "from_the_defect_Å": 2.92, "in_the_perfect_film": "Ga at 1.96 Å (4 O), In at 2.12 Å (5 O), Zn at 2.13 Å (4 O), In at 2.16 Å (5 O)", "moved_from_there_Å": 0.37, "initial-state_shift_in_r²SCAN_eV": -0.38, "of_which_the_change_from_the_perfect_film_eV": -0.76, "absorption_in_the_perfect_film": {"cross-section_in_Mb_at_every_0.5_eV_from_528_eV": {"r²SCAN, whole hole": "0.00 0.00 0.00 0.00 0.00 0.01 0.05 0.13 0.25 0.42 0.63 0.76 0.82 0.81 0.77 0.84 0.92 1.00 1.06 0.97 0.84 0.80 0.79 0.67 0.54 0.47 0.40 0.34 0.32 0.32 0.33 0.36 0.40 0.40 0.38 0.35 0.33 0.30 0.29 0.33 0.35", "r²SCAN, half a hole": "0.00 0.00 0.00 0.00 0.01 0.04 0.10 0.17 0.28 0.44 0.60 0.75 0.79 0.73 0.74 0.80 0.89 1.09 1.23 1.17 1.09 1.11 1.10 0.95 0.79 0.64 0.51 0.44 0.41 0.40 0.42 0.46 0.49 0.49 0.45 0.41 0.36 0.34 0.37 0.39 0.39", "LAK, whole hole": "0.00 0.00 0.00 0.00 0.00 0.02 0.06 0.14 0.24 0.42 0.61 0.72 0.80 0.82 0.78 0.86 0.96 0.98 0.97 0.88 0.78 0.78 0.76 0.63 0.52 0.45 0.38 0.33 0.32 0.32 0.34 0.37 0.39 0.39 0.36 0.34 0.32 0.29 0.29 0.32 0.34"}, "peaks_in_eV_(and_Mb)": {"r²SCAN, whole hole": "534.2 (0.83), 537.0 (1.06), 544.3 (0.41)", "r²SCAN, half a hole": "533.9 (0.80), 537.1 (1.23), 538.7 (1.13), 544.2 (0.50)", "LAK, whole hole": "534.3 (0.82), 536.7 (0.98), 544.2 (0.39)"}, "edge_eV": {"r²SCAN, whole hole": 532.02, "r²SCAN, half a hole": 531.88, "LAK, whole hole": 532.02}, "mean_energy_eV": {"r²SCAN, whole hole": 538.49, "r²SCAN, half a hole": 538.78, "LAK, whole hole": 538.47}}, "absorption_with_the_defect": {"cross-section_in_Mb_at_every_0.5_eV_from_528_eV": {"r²SCAN, whole hole": "0.00 0.00 0.00 0.01 0.06 0.15 0.29 0.47 0.62 0.71 0.72 0.63 0.56 0.59 0.67 0.68 0.63 0.59 0.63 0.70 0.72 0.72 0.70 0.62 0.52 0.43 0.39 0.42 0.42 0.37 0.35 0.37 0.41 0.44 0.47 0.48 0.46 0.44 0.42 0.38 0.35", "r²SCAN, half a hole": "0.00 0.00 0.01 0.06 0.13 0.24 0.39 0.49 0.60 0.76 0.82 0.75 0.65 0.66 0.71 0.73 0.71 0.71 0.76 0.80 0.84 0.87 0.85 0.76 0.64 0.55 0.53 0.53 0.48 0.42 0.44 0.46 0.48 0.51 0.54 0.53 0.52 0.51 0.47 0.42 0.38", "LAK, whole hole": "0.00 0.00 0.00 0.02 0.08 0.17 0.30 0.47 0.60 0.68 0.69 0.62 0.56 0.62 0.69 0.65 0.59 0.55 0.59 0.67 0.69 0.69 0.67 0.59 0.49 0.41 0.38 0.41 0.41 0.37 0.35 0.38 0.41 0.44 0.47 0.46 0.44 0.43 0.41 0.37 0.33"}, "peaks_in_eV_(and_Mb)": {"r²SCAN, whole hole": "532.8 (0.73), 535.3 (0.68), 537.9 (0.73), 541.7 (0.43), 545.3 (0.48)", "r²SCAN, half a hole": "532.9 (0.82), 538.5 (0.88), 545.0 (0.54)", "LAK, whole hole": "532.7 (0.70), 535.0 (0.69), 537.9 (0.69), 541.7 (0.42), 545.2 (0.47)"}, "edge_eV": {"r²SCAN, whole hole": 530.88, "r²SCAN, half a hole": 530.53, "LAK, whole hole": 530.83}, "mean_energy_eV": {"r²SCAN, whole hole": 538.58, "r²SCAN, half a hole": 538.59, "LAK, whole hole": 538.55}}, "change_from_the_perfect_film_eV": {"edge": {"r²SCAN, whole hole": -1.14, "r²SCAN, half a hole": -1.35, "LAK, whole hole": -1.19}, "mean energy": {"r²SCAN, whole hole": 0.09, "r²SCAN, half a hole": -0.18, "LAK, whole hole": 0.08}}, "run_times": ["r²SCAN ground state, with core levels and field gradients, in VASP, 2 runs (170 to 171 atoms): 487 to 526 s each on 16 vCPUs (AMD EPYC).", "r²SCAN single point with a core hole, and its absorption at that density, in VASP, 2 runs (170 to 171 atoms): 1,896 to 2,758 s each on 16 vCPUs (AMD EPYC, Intel Xeon).", "r²SCAN single point with half a core hole, and its absorption at that density, in VASP, 2 runs (170 to 171 atoms): 1,705 to 3,103 s each on 16 vCPUs (AMD EPYC, Intel Xeon).", "LAK single point with a core hole, and its absorption at that density, in VASP, 2 runs (170 to 171 atoms): 1,765 to 2,390 s each on 16 vCPUs (AMD EPYC, Intel Xeon).", "LAK ground state, with core levels and field gradients, in VASP, 2 runs (170 to 171 atoms): 680 to 765 s each on 16 vCPUs (AMD EPYC)."]}